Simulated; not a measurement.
{"formula": "NdCdTl", "space_group": "P6_3/mmc", "property": "electric field gradients and quadrupole couplings", "method": {"name": "r²SCAN", "program": "our DFT code", "known_error": "In our tests on 74 crystals, none a known magnet or with a U, 83 quadrupole couplings lay typically 10% from the measured ones, but small ones can be far off, and in four salts with nearly degenerate d orbitals Fe's Mössbauer splittings were mostly 1.6 to 3 times too large."}, "notes": ["The gradients are for atoms at rest. Vzz is the tensor's principal value of largest size.", "Spin–orbit coupling is left out, which can move the gradients at and beside Tl. In our tests it moved some heavy elements' by next to nothing, and Bi's in Bi₂Se₃ by over half.", "We haven't compared a gradient at Tl with measurement, so the known error doesn't cover it.", "The gradients are those of the magnetic state, whose order, uneven filling of the orbitals or slight distortion can give a site a gradient or an asymmetry that the structure's symmetry forbids. Where it makes a site's atoms differ, the largest is given.", "In our tests on five metals of lanthanides with 4f in the core, each relaxed in both codes, our DFT code's and VASP's gradients at atoms other than the lanthanide and Pt differed by up to a quarter, and small ones and their asymmetries by more.", "The remaining notes are on the crystal's structure and ground state.", "A real form can lie above another if it is made at high pressure or temperature. DFT can also misrank two forms, as r²SCAN puts rutile above anatase, and hcp Co above bcc.", "Nd is calculated as trivalent, with its 4f electrons held in the core, so their moment and levels are left out. Its PAW file is pslibrary's, regenerated with an added f projector that was set by agreement with VASP.", "The ground state's values with spin–orbit coupling are our DFT code's without it, plus the changes that VASP finds in r²SCAN, since our DFT code can't add it with our PAW files that hold 4f electrons in the core."], "caution": "Some of these results are doubtful; see the notes after them.", "structure": {"cell": {"a": 4.952, "c": 7.584}, "sites": [["Nd", "2a", 0, 0, 0], ["Cd", "2c", "1/3", "2/3", 0.25], ["Tl", "2d", "1/3", "2/3", 0.75]], "relaxed_in": "r²SCAN", "starting_structure": "a calculated one from the Materials Project"}, "values": {"sites": {"Nd": {"Vzz_1e21_V_per_m2": null}, "Cd": {"Vzz_1e21_V_per_m2": 9.54, "asymmetry": 0.0, "Vzz_axis": "along c"}, "Tl": {"Vzz_1e21_V_per_m2": 13.2, "asymmetry": 0.0}}}, "ground_state": {"method": "r²SCAN", "program": "our DFT code", "energy_above_hull_meV_per_atom": 54, "magnetic_order_without_4f_moments": "ferromagnetic", "kind_of_order_is_decided_in_this_method": false}, "notes_on_the_results": {"notes": ["In 10²¹ V/m², Vzz comes out as −4.41 (asymmetry 0.00) at Nd. That isn't given as a value, since the 4f electrons are frozen as a round shell, which leaves out their own gradient.", "At Tl, a coarser mesh of k-points may change the gradient by up to a quarter, or by 0.04 × 10²¹ V/m² where it is small.", "The remaining notes are on the crystal's structure and ground state.", "The crystal lies 54 meV per atom above another structure of this formula, one from OQMD in space group P6_3mc.", "The magnetic order is undecided, since a rougher run with opposed spins, which are slight within the atomic spheres, ended near or below parallel spins and wasn't followed up. DFT often gives a metal weak moments, outside its 4f shells, that the real one lacks, so this one's may not be real."]}, "run_times": {"this_property": ["Our DFT code, r²SCAN single point with electric field gradients, 2 runs (6 atoms, spin-polarised): 21 s (1,521 k-points) and 38 s (3,179 k-points) on 16 vCPUs (AMD EPYC)."]}}